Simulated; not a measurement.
{"formula": "InAs", "space_group": "F-43m", "property": "the elastic constants, and the bulk, shear and Young's moduli, in a hybrid", "method": {"name": "small strains in a hybrid, starting from the crystal as relaxed in HSEsol", "program": "dft", "run_in": "HSEsol", "as_run": ["The DFT code strained the relaxed crystal in HSEsol. Its stresses aren't corrected for its coarse k-mesh, since r²SCAN's gap is so narrow that a strain may close it."], "in_general": "The crystal is strained slightly along each independent direction, in the hybrid that relaxed it and its own magnetic order. Each cell's atoms are relaxed on a coarse k-mesh, and r²SCAN's change of stress on a fine one corrects for that, except in a magnetic or correlated insulator, or where a strain nearly closes r²SCAN's gap. The moduli are Hill's means at 0 K. The DFT code relaxes the crystal and each strained cell's atoms, and gives the stresses. Our own scripts combine them and fit the constants."}, "caution": "Some of these results are doubtful; see the notes after them.", "values": {"bulk_modulus_in_GPa": 63, "shear_modulus_in_GPa": 31, "Young's_modulus_in_GPa": 81}, "structure": {"cell": {"a": 6.048}, "sites": [["In", "4a", 0, 0, 0], ["As", "4c", 0.25, 0.25, 0.25]], "relaxed_in": "HSEsol", "starting_structure": "a measured one from the Crystallography Open Database"}, "notes_on_the_results": {"notes": ["The DFT code strained the relaxed crystal in HSEsol. Its stresses aren't corrected for its coarse k-mesh, since r²SCAN's gap is so narrow that a strain may close it.", "Elastic constants in GPa (atoms relaxed under strains of about 1%): C₁₁ = 91.0, C₁₂ = 49.3, C₄₄ = 41.0.", "A polycrystal, by Hill's mean: bulk modulus 63.2 GPa, shear modulus 31.3 GPa, Young's modulus 80.6 GPa, Poisson's ratio 0.29."]}, "run_times": {"this_calculation": ["HSEsol relaxation in a fixed cell for the elastic constants, 3 runs (2 atoms, 5×5×5 k-mesh): from 12 s (1 step) to 16 s (4 steps) on 16 vCPUs (AMD EPYC), summing to 43 s."]}}